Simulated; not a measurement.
{"step": "CH2NH2* → CHNH2* + H*", "face": "Mo(111)", "about": "Part of a network of reactions for the thermal atomic layer deposition of Mo on itself. The slab was cut from the crystal at rev-vdW-DF2's lattice (a = 3.149 Å), and is 9.7 Å thick, with its lowest 50% of atoms held. In rev-vdW-DF2 its surface energy is 8% above that of the lowest face that was tried, (110). In rev-vdW-DF2's tests of this slab with Cl, CO and an adatom, a finer k-mesh than the energies' moved an energy of adsorption by up to 0.03 eV (1.5%), a wider cell (where the site was the same) by 0.010 eV (0.6%), and more held layers by 0.06 eV (3.7%), where the percentages are of those energies' mean size.", "method": "Plane-wave PAW DFT in our DFT code. rev-vdW-DF2 made the structures and vibrations, from starts that learned potentials proposed, and r²SCAN+rVV10, optB88-vdW and RPBE are single points on those structures. optB88-vdW is close kin to rev-vdW-DF2, so their agreement shows little, and RPBE has no dispersion, so it binds large fragments too weakly. A star marks what is adsorbed. Each fragment is alone in its cell on a clean face, where a film that grows is crowded and rough. Energies are electronic, with no zero-point energy unless they say so. The slab is Mo84, with its lowest 42 atoms held, in a cell of 1.20 nm² by 25 Å, with a dipole correction. Its k-mesh is 2×2 shifted for structures and 3×3 shifted for energies, which are extrapolated from a Gaussian smearing of 0.2 eV. Each energy had a search for lower electronic states. rev-vdW-DF2's also tested for a magnet, and the other methods have spin only where it found one. Wavenumbers are with the slab held still, so by the reduced mass the stretch of a bond to one of its atoms is too low, by up to about half where that atom is much the lighter. Reactants and products are each at their lowest found, and apart, from runs that aren't among those timed here. Atoms count as bonded within 1.22 times the sum of their covalent radii plus 0.1 Å, and hollows of different stacking aren't told apart.", "search": "The learned potential PET-MAD began 18 scans and 40 guesses with the bonds half made, and refined the lowest, which it also tried at 24 other places. Another learned potential climbed from 32 copies of the lowest tops. DFT tried 3 of the lowest paths, and a lower one may exist. Moves between sites and conformers are taken to be faster than the step. One calculator jumped between all these structures, which is the likely cause of any warning on its trajectory's energy.", "known_errors": ["Against 15 barriers of small molecules on Ru, Rh, Ir and NiAl, derived from measurements (three are those of functionals that match molecular beams, one of them RPBE), the mean absolute error was 0.41 eV (46% of the mean size) in rev-vdW-DF2, 0.50 (55%) in r²SCAN+rVV10, 0.35 (39%) in optB88-vdW and 0.16 (18%) in RPBE. On average rev-vdW-DF2 put the 7 from the gas 0.56 eV (77%) too low, the 5 splittings on the surface 0.29 eV (31%) too low and the 3 recombinations 0.28 eV (22%) too high. In rev-vdW-DF2, 29 differences between them of over 0.2 eV (0.87 on average) were 58% off, and 86% had the right sign. So rev-vdW-DF2 missed our pass mark (0.2 eV and 25%, with differences under 50% off and 85% right in sign). RPBE met it. Trends between faces are barely tested. No measured case had a halogen, a precursor or a large ligand, or was on Mo or a silicide.", "A random 162 steps were searched again on PET-MAD alone, about three times as hard and from another seed. In rev-vdW-DF2 its top was over 0.1 eV lower (about 14% of a typical barrier) in 24, and that much higher in 11. Only 10 of the lower ones were converged saddles that lead to the products, and those were at most 0.5 eV lower.", "As a test of the program alone, VASP made r²SCAN+rVV10 single points on the same structures for 1099 steps of smaller fragments without spin. Its barriers differed from our DFT code's by a mean 0.004 eV (0.6% of their mean size), and by at most 0.03."], "outcome": "The top is a saddle that was converged on DFT's forces, with a negative curvature along its mode. DFT relaxations from its two sides gave the structures before and after it. Those could stop at 0.05 eV/Å, so either may be a shelf and no true minimum.", "top_above_the_reactants_eV": {"rev-vdW-DF2": 0.63, "r²SCAN+rVV10": 0.69, "optB88-vdW": 0.67, "RPBE": 0.67, "range": "0.06 eV, 9% of their mean size (0.06 eV without RPBE)"}, "reaction_energy_eV": {"rev-vdW-DF2": 0.0, "r²SCAN+rVV10": 0.02, "optB88-vdW": 0.03, "RPBE": 0.03, "range": "0.03 eV, of values near zero (0.03 eV without RPBE)", "signs": "too near zero to tell"}, "rates": {"about": "By transition-state theory, at kT/h over the highest in free energy of the top and the two sides, with no tunnelling, diffusion or count of equivalent paths. Where two fragments meet, a constant is per site, and is to be multiplied by both coverages. The adsorbate's atoms vibrate harmonically on a rigid slab, with imaginary modes and those under 50 cm⁻¹ raised to that, which understates the entropy of what is loosely bound.", "°C": [200, 300, 400], "forward": {"rev-vdW-DF2_zero_point_change_to_the_top_eV": -0.15, "rev-vdW-DF2_prefactor_over_the_top_at_300_°C_per_s": "5.6e+12", "log10_rate_constant_per_s": {"rev-vdW-DF2": [7.5, 8.5, 9.2], "r²SCAN+rVV10": [6.8, 7.9, 8.7], "optB88-vdW": [7.1, 8.2, 8.9], "RPBE": [7.1, 8.1, 8.9], "range": [0.7, 0.6, 0.5], "range_without_RPBE": [0.7, 0.6, 0.5]}}, "backward": {"rev-vdW-DF2_zero_point_change_to_the_top_eV": 0.0, "rev-vdW-DF2_prefactor_over_the_top_at_300_°C_per_s": "4.8e+12", "log10_rate_constant_per_s": {"rev-vdW-DF2": [6.0, 7.2, 8.0], "r²SCAN+rVV10": [5.5, 6.7, 7.6], "optB88-vdW": [5.8, 7.0, 7.9], "RPBE": [5.9, 7.1, 7.9], "range": [0.5, 0.5, 0.4], "range_without_RPBE": [0.5, 0.5, 0.4]}}}, "in_rev-vdW-DF2": {"apart": {"CH2NH2*": "C to 2 Mo; N to 1 Mo", "CHNH2*": "C to 3 Mo; N to 1 Mo", "H*": "H to 2 Mo"}, "along_the_path": {"before": {"eV_against_the_top_on_the_structures_mesh": -0.61, "parting_C1–H2_Å": 1.1, "bonded": "C to 2 Mo; N to 1 Mo"}, "top": {"eV_against_the_top_on_the_structures_mesh": 0.0, "parting_C1–H2_Å": 1.65, "bonded": "C to 2 Mo; H to 2 Mo; N to 1 Mo"}, "after": {"eV_against_the_top_on_the_structures_mesh": -0.39, "parting_C1–H2_Å": 2.81, "bonded": "C to 2 Mo; H to 3 Mo; N to 1 Mo"}}, "at_the_top": {"bonds_to_the_slab_Å": {"C1–Mo(s)": [2.18, 2.31], "H2–Mo(s)": [1.82, 2.1], "N4–Mo(s)": [2.34]}, "own_bonds_Å": {"C1–H3": 1.1, "C1–N4": 1.47, "N4–H5": 1.03, "N4–H6": 1.03}, "bader_charge_e": -0.73, "bader_charges_e": {"C1": -0.17, "H2": -0.25, "H3": 0.02, "N4": -1.07, "H5": 0.36, "H6": 0.37}, "work_function_eV": {"clean": 4.27, "with_it": 3.81}, "d_band_centre_of_the_bonded_atoms_when_clean_eV": -0.12, "largest_move_of_a_slab_atom_Å": 0.14, "wavenumbers_cm-1": "801i 138 223 286 324 410 492 687 850 906 1005 1078 1251 1512 1526 2939 3208 3355", "structure_Å": "C1 0.00 0.00 1.45; H2 -1.31 0.90 0.98; H3 -0.65 -0.25 2.31; N4 0.96 1.05 1.82; H5 0.85 1.41 2.77; H6 1.93 0.69 1.71; Mo(s) -0.60 0.66 -0.68; Mo(s) 0.35 -1.68 0.10; Mo(s) -3.15 1.21 0.03; Mo(s) 1.17 2.60 0.08"}}, "run_times": ["a search for a fragment's poses with the learned potential PET-MAD (90 atoms): 140 s on 16 vCPUs (AMD EPYC).", "a search for a step's saddles with the learned potential PET-MAD (90 atoms): 702 s on 16 vCPUs (AMD EPYC).", "rev-vdW-DF2 search for a saddle and its ends in our DFT code, with the learned potential PET-MAD choosing the steps (90 atoms): 2,154 s on 16 vCPUs (Intel Xeon).", "rev-vdW-DF2 relaxation of a slab in our DFT code (84 atoms): 71 s on 16 vCPUs (Intel Xeon).", "rev-vdW-DF2 single point on a slab in our DFT code, with a search for lower electronic states, 3 runs (84 to 90 atoms): 55 to 929 s each on 16 vCPUs (AMD EPYC, Intel Xeon).", "r²SCAN+rVV10 single point on a slab in our DFT code, with a search for lower electronic states, 2 runs (84 to 90 atoms): 183 to 1,022 s each on 16 vCPUs (AMD EPYC, Intel Xeon).", "optB88-vdW single point on a slab in our DFT code, with a search for lower electronic states, 2 runs (84 to 90 atoms): 81 to 91 s each on 16 vCPUs (AMD EPYC, Intel Xeon).", "RPBE single point on a slab in our DFT code, with a search for lower electronic states, 2 runs (84 to 90 atoms): 135 to 168 s each on 16 vCPUs (Intel Xeon).", "searches for saddles and their ends with a learned potential, and not DFT (90 atoms): 20 s on one shared H100.", "rev-vdW-DF2 force constants of an adsorbate by finite differences in our DFT code (90 atoms): 817 s on 16 vCPUs (AMD EPYC)."]}